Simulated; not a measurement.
{"formula": "YScPdCu", "space_group": "F-43m", "property": "orbital make-up of the electronic states", "method": {"name": "r²SCAN, with Löwdin's projections of the states", "program": "our DFT code", "known_error": "In our tests on 61 crystals, our DFT code and VASP agreed within 0.05 eV on a centre and 1 point on a share nine times in ten, but another choice of orbitals often changes a share by 10 to 60% of itself, and typically moves a centre by 0.1 eV, or by 0.3 for an early metal's d and 0.7 for a metal's p."}, "notes": ["Our DFT code projects the states on free atoms' orbitals, made orthogonal by Löwdin's method, and our own script averages over energy, so counts and shares are approximate.", "A shell's centre is the mean energy of the middle 80% of its filled states, over all its element's atoms, and its marks are the means around their 10% and 90% points. Its count includes its share of the bonds, so a formally empty shell has one too.", "Energies are from the Fermi level, and states are counted down to −12 eV, or −17 for Y 4d and Sc 3d. A shell may have gaps between its marks, so its centre is a mean and needn't be a level. Weight in a distant band can pull a mark far out, and the centre too.", "Densities of states are of both spins, and are converged to about 5%, except beside narrow peaks and in dips. Those at the Fermi level are averaged over about 0.1 eV, so beside a steep edge they take in its tail.", "The rest of the states lies in shells that aren't named, such as most elements' outer s, or in no orbital, as between the atoms. Most metals' empty p shells aren't projected on, so their neighbours' counts and shares take in part of that weight.", "The d shells of Y and Sc are wide enough to take in part of the neighbours' states, so their weight in the filled states and at the Fermi level can be too high."], "values": {"filled_shells": {"Y 4d": {"electrons_per_atom": 2.3, "centre_eV": -2.29, "lower_mark_eV": -4.3, "upper_mark_eV": -0.3}, "Sc 3d": {"electrons_per_atom": 1.7, "centre_eV": -1.97, "lower_mark_eV": -4.1, "upper_mark_eV": -0.2}, "Pd 4d": {"electrons_per_atom": 9.3, "centre_eV": -3.57, "lower_mark_eV": -4.2, "upper_mark_eV": -2.6}, "Cu 3d": {"electrons_per_atom": 9.7, "centre_eV": -3.18, "lower_mark_eV": -3.8, "upper_mark_eV": -2.6}}, "states_at_the_fermi_level_per_eV_per_atom": 0.69, "mean_states_per_eV_per_atom_in_ranges_from_the_fermi_level": {"−1.5 to 0 eV": 0.5, "−0.3 to 0 eV": 0.65, "0 to 0.3 eV": 0.65, "0 to 1.5 eV": 0.97}, "shares_at_the_fermi_level_percent": {"Sc 3d": 31, "Y 4d": 27, "Pd 4d": 7, "Cu 3d": 4, "the rest": 30}, "states_at_the_fermi_level_per_eV_per_atom_of_its_element": {"Y 4d": 0.76, "Sc 3d": 0.86, "Pd 4d": 0.2, "Cu 3d": 0.12}}, "structure": {"cell": {"a": 6.765}, "sites": [["Y", "4a", 0, 0, 0], ["Sc", "4b", 0.5, 0.5, 0.5], ["Pd", "4c", 0.25, 0.25, 0.25], ["Cu", "4d", 0.75, 0.75, 0.75]], "relaxed_in": "r²SCAN", "starting_structure": "a calculated one from the Alexandria database"}, "ground_state": {"method": "r²SCAN", "program": "our DFT code", "energy_above_hull_meV_per_atom": 56, "magnetic_order": "none"}, "notes_on_the_results": {"notes": ["Within 1.5 eV of the Fermi level the density of states, per eV and atom and averaged over about 0.1 eV, is highest (2.26) at +1.00 eV. It stays above half of that from +0.68 to +1.13 eV. Within 1.5 eV of the Fermi level it is lowest (0.26) at +1.25 eV."]}, "run_times": {"this_property": ["Our DFT code, r²SCAN single point with density of states (4 atoms, 9×9×9 k-mesh, 17×17×17 k-mesh for the density of states): 25 s on 4 vCPUs (Intel Xeon)."]}}